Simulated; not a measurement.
{"formula": "BaAu2SiSe3S", "space_group": "P1", "property": "Seebeck coefficient against doping and temperature", "of": {"carriers": "electrons"}, "method": {"name": "Boltzmann equation at a constant relaxation time, on HSE06's bands with spin–orbit coupling, as our own script fitted them to its levels and r²SCAN's", "program": "The DFT code and BoltzTraP2 26.3.1", "known_error": "In our tests on 16 doped crystals with gaps under 1 eV in r²SCAN, it missed 66 measured coefficients by 20 μV/K in the median, and nine in ten by under 70."}, "notes": ["BoltzTraP2 interpolated the bands from 408 k-points that symmetry leaves distinct, and misses further points near the edges by about 1 meV.", "Each mass is that of one parabolic band with as many electrons and the same conductivity or Seebeck coefficient.", "The values without an axis are for grains of all orientations side by side. In so low a symmetry the axes are the conductivity's principal ones, which are found anew at each doping and temperature.", "While one sign of carrier conducts, the coefficient depends on how the relaxation time changes with energy, and not on its length. The second set of values has scattering in proportion to the density of states, which in doped crystals missed measurements by more, nearly always falling short, and sometimes had the wrong sign.", "Doping only moves the Fermi level in the static crystal's bands, which is crude at 10²¹ per cm³. Phonon drag and polarons are left out, and whether the crystal can be so doped or so heated isn't calculated."], "caution": "Some of these results are doubtful; see the notes after them.", "values": {"net_doping_per_cm3": [1e+18, 1e+19, 1e+20, 1e+21], "seebeck_coefficient_microvolt_per_K": {"300 K": [-337, -154, -48, null], "600 K": [-430, -239, -99, null], "900 K": [-497, -304, -146, null]}, "seebeck_coefficient_with_scattering_by_density_of_states_microvolt_per_K": {"300 K": [-289, -115, -3, null], "600 K": [-374, -183, -28, null], "900 K": [-423, -229, -59, null]}, "seebeck_coefficient_by_axis_microvolt_per_K": {"best conducting": {"300 K": [-337, -154, -45, null], "600 K": [-428, -237, -94, null], "900 K": [-493, -299, -140, null]}, "second": {"300 K": [-337, -155, -46, null], "600 K": [-430, -238, -94, null], "900 K": [-492, -298, -137, null]}, "third": {"300 K": [-336, -154, -54, null], "600 K": [-434, -244, -113, null], "900 K": [-510, -318, -165, null]}}, "conductivity_over_relaxation_time_1e18_per_ohm_m_s": {"300 K": [0.095, 0.94, 8.4, null], "600 K": [0.091, 0.9, 8.1, null], "900 K": [0.085, 0.84, 7.6, null]}, "conductivity_over_relaxation_time_by_axis_1e18_per_ohm_m_s": {"best conducting": {"300 K": [0.12, 1.2, 10, null], "600 K": [0.11, 1.1, 9.8, null], "900 K": [0.11, 1.0, 9.1, null]}, "second": {"300 K": [0.096, 0.95, 8.5, null], "600 K": [0.092, 0.91, 8.1, null], "900 K": [0.085, 0.84, 7.4, null]}, "third": {"300 K": [0.07, 0.69, 6.3, null], "600 K": [0.068, 0.67, 6.4, null], "900 K": [0.066, 0.65, 6.3, null]}}, "undoped_seebeck_coefficient_microvolt_per_K": {"900 K": -156}, "undoped_seebeck_coefficient_with_scattering_by_density_of_states_microvolt_per_K": {"900 K": -412}, "undoped_seebeck_coefficient_by_axis_microvolt_per_K": {"best conducting": {"900 K": 75}, "second": {"900 K": -530}, "third": {"900 K": -102}}, "undoped_conductivity_over_relaxation_time_1e18_per_ohm_m_s": {"900 K": 0.00057}, "undoped_conductivity_over_relaxation_time_by_axis_1e18_per_ohm_m_s": {"best conducting": {"900 K": 0.00072}, "second": {"900 K": 0.00051}, "third": {"900 K": 0.00049}}, "undoped_carriers_of_each_sign_per_cm3": {"900 K": 4000000000000000.0}, "fermi_level_above_the_conduction_band_bottom_eV": {"300 K": [-0.03, 0.04, 0.24, null], "600 K": [-0.13, 0.01, 0.22, null], "900 K": [-0.25, -0.06, 0.19, null]}, "conductivity_mass_in_electron_masses": {"300 K": [0.3, 0.3, 0.34, null], "600 K": [0.31, 0.31, 0.35, null], "900 K": [0.33, 0.33, 0.37, null]}, "seebeck_mass_in_electron_masses": {"300 K": [0.29, 0.29, 0.35, null], "600 K": [0.31, 0.31, 0.38, null], "900 K": [0.34, 0.35, 0.42, null]}, "highest_power_factor_over_relaxation_time_1e10_W_per_m_K2_s": {"300 K": 2.8, "600 K": 9.9, "900 K": 20}, "doping_at_that_power_factor_per_cm3": {"300 K": 3e+20, "600 K": 3e+20, "900 K": 4e+20}, "seebeck_coefficient_at_that_power_factor_microvolt_per_K": {"300 K": -38, "600 K": -68, "900 K": -92}, "with_a_coefficient_of_at_least_100_microvolt_per_K": {"highest_power_factor_over_relaxation_time_1e10_W_per_m_K2_s": {"300 K": 2.3, "600 K": 7.9, "900 K": 20}, "doping_at_that_power_factor_per_cm3": {"300 K": 1e+19, "600 K": 1e+20, "900 K": 3e+20}, "seebeck_coefficient_at_that_power_factor_microvolt_per_K": {"300 K": -133, "600 K": -100, "900 K": -100}}, "gap_of_these_bands_eV": 1.41}, "structure": {"cell": {"a": 6.518, "b": 6.527, "c": 6.517, "alpha": 74.21, "beta": 60.23, "gamma": 60.78}, "sites": [["Ba", "1a", 0, 0, 0], ["Au", "1a", 0.1731, 0.3166, 0.3244], ["Au", "1a", 0.8344, 0.6671, 0.6837], ["Si", "1a", 0.4877, 0.5002, 0.5113], ["Se", "1a", 0.4648, 0.5118, 0.1677], ["Se", "1a", 0.5375, 0.8301, 0.4942], ["Se", "1a", 0.8411, 0.1634, 0.5232], ["S", "1a", 0.1521, 0.4924, 0.8264]], "relaxed_in": "r²SCAN+rVV10", "starting_structure": "a calculated one from the Open Quantum Materials Database"}, "ground_state": {"method": "r²SCAN+rVV10", "program": "dft", "energy_above_hull_meV_per_atom": 46, "magnetic_order": "none"}, "notes_on_the_results": {"notes": ["The bands are r²SCAN's, corrected by a fit to HSE06's own levels at 44 k-points. Near the edges the fit misses a point that is left out of it by about 6 meV, on average.", "The bands have a gap of 1.41 eV, against a gap of 0.98 eV in r²SCAN with spin–orbit coupling.", "Within 0.3 eV of their bottom, the conduction bands have minima at Γ (one valley) and at the zone-boundary point k = (0, 0.5, 0.5) (one valley, 0.27 eV higher). Here k is in the reciprocal axes of the conventional cell. Valleys with a barrier of under 15 meV between them count as one.", "The undoped values hang on the gap, and the coefficient above all on the assumption that electrons and holes have the same relaxation time. At 900 K they hold only for a perfect crystal, since a real one's defects can outnumber so few carriers. At 300 and 600 K the gap is too wide for the sums to give them.", "A null Seebeck coefficient at one doping is where the Fermi level would lie over 0.5 eV beyond the gap, which wasn't calculated.", "The highest power factor is sought among the dopings of 10¹⁷ to 10²¹ per cm³ that give the coefficient the carriers' own sign, and leave the Fermi level within 0.5 eV of the gap. At 300, 600 and 900 K its coefficient is under 100 μV/K in size, so the carriers' own conduction of heat would leave a poor thermoelectric.", "The remaining notes are on the crystal's structure and ground state.", "At its size, the gap in r²SCAN+rVV10 is typically 20 to 40% too narrow, by our tests, and can be under half the real one."]}, "run_times": {"this_property": ["r²SCAN single point (8 atoms, 4×4×4 k-mesh): 18 s on 4 vCPUs (AMD EPYC).", "r²SCAN single point (8 atoms, 6×6×6 k-mesh): 21 s on 16 vCPUs (AMD EPYC).", "r²SCAN single point with band energies (8 atoms, 4×4×4 k-mesh, bands at 228 k-points): 18 s on 16 vCPUs (AMD EPYC).", "r²SCAN single point with band energies (8 atoms, 4×4×4 k-mesh, bands at 30 k-points): 26 s on 4 vCPUs (AMD EPYC).", "r²SCAN+SOC single point with band energies, 7 runs (8 atoms, 4×4×4 k-mesh): from 15 s (bands at 9 k-points) to 55 s (bands at 112 k-points) on 16 vCPUs (AMD EPYC), summing to 3.7 min.", "Gaussian-process model of a hybrid's correction to the bands, 3 runs: 1 to 2 s each on 4 vCPUs (AMD EPYC), summing to 4 s.", "HSE06+SOC single point with band energies, 2 runs (8 atoms, 3×3×3 k-mesh, light settings): 2.1 min (bands at 12 k-points) and 2.9 min (bands at 18 k-points) on 16 vCPUs (AMD EPYC).", "BoltzTraP2, band interpolation and Boltzmann transport (8 atoms, 6 bands, 408 irreducible k-points): 9 s on 4 vCPUs (AMD EPYC).", "BoltzTraP2, band interpolation and search for valleys (8 atoms, 6 bands, 408 irreducible k-points): 6 s on 4 vCPUs (AMD EPYC).", "Together these used 2.6 vCPU-hours."]}}